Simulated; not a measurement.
{"formula": "Fe6BC", "space_group": "Pmc2_1", "property": "magnetic ground state among collinear orders", "method": {"name": "r²SCAN", "program": "dft", "known_error": "On metals of V to Ni other than oxides and halides in our tests, it told rightly whether a magnet has a net moment or is an antiferromagnet in 82 of 96, made strong magnets' net moments 14% too large on average, and gave moments to 13 of 22 that have no magnetic order. Its competing phases and elements may have used any of our builds. Put on one zero, their energies agreed within 0.13 meV per atom in nine of ten, but about one magnetic run in fifty ended in another state."}, "notes": ["The moments are spins alone, and a site's is that within a sphere whose radius is about 0.4 of its atom's shortest bond.", "A label such as Fe1 counts that element's sites, in the structure's order.", "Moments that are too large can reverse the polarisation's sign, as they do in iron.", "r²SCAN puts the magnetic metals Cr, Fe and Co too low in energy beside many of their compounds, so one that has been made can seem unstable, most of all where that element is among its competing phases.", "In our tests r²SCAN made most magnetic metals' net moments too large, a few by over half. A weak moment can be several times too large, and even a large one may not be real."], "caution": "Some of these results are doubtful; see the notes after them.", "structure": {"cell": {"a": 6.602, "b": 4.418, "c": 5.339}, "sites": [["Fe", "2a", 0, 0.137, 0], ["Fe", "2b", 0.5, 0.4005, 0.0521], ["Fe", "4c", 0.1974, 0.401, 0.3423], ["Fe", "4c", 0.3124, 0.0916, 0.6908], ["B", "2a", 0, 0.3231, 0.6333], ["C", "2b", 0.5, 0.1839, 0.395]], "relaxed_in": "r²SCAN", "starting_structure": "a calculated one from the Materials Project"}, "values": {"magnetic_order": "ferromagnetic", "kind_of_order_is_decided_in_this_method": true, "net_moment_μB_per_formula_unit": 14.13, "magnetisation_T": 2.11, "site_moments_μB": {"Fe1": 2.64, "Fe2": 2.53, "Fe3": 2.34, "Fe4": 2.33, "B": -0.2, "C": -0.17}, "spin_polarisation_at_fermi_level_percent": -48, "list_of_orders": [{"order": "parallel spins", "energy_meV_per_magnetic_atom": 0}, {"order": "spins opposed in half of the Fe3–Fe4 pairs at 2.44 Å, none of the Fe2–Fe3 pairs at 2.45 Å, none of the Fe3–Fe4 pairs at 2.50 Å and all of the Fe1–Fe4 pairs at 2.51 Å", "energy_meV_per_magnetic_atom": 94}, {"order": "spins opposed in none of the Fe3–Fe4 pairs at 2.44 Å, all of the Fe2–Fe3 pairs at 2.45 Å, none of the Fe3–Fe4 pairs at 2.50 Å and none of the Fe1–Fe4 pairs at 2.51 Å", "energy_meV_per_magnetic_atom": 124}, {"order": "spins opposed in all of the Fe3–Fe4 pairs at 2.44 Å, none of the Fe2–Fe3 pairs at 2.45 Å, none of the Fe3–Fe4 pairs at 2.50 Å and none of the Fe1–Fe4 pairs at 2.51 Å", "energy_meV_per_magnetic_atom": 220}]}, "ground_state": {"method": "r²SCAN", "program": "dft", "energy_above_hull_meV_per_atom": 97}, "notes_on_the_results": {"notes": ["By their coarse meshes of k-points, the list's energies can be several meV off.", "The polarisation is averaged over about 0.1 eV, and is negative since it favours the minority spin.", "This is the lowest state found from 38 collinear starts. The list's distances and energies, per Fe, are from rougher runs with fewer k-points, on the structure relaxed from parallel spins. With the two compared states relaxed and with the full k-points, the best other state lies 87 meV per Fe higher. The list leaves out further states, from +145 up."]}}